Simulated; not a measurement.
{"film": "amorphous In–Sn oxide (In:Sn = 5:1)", "defect": "an oxygen vacancy", "series": "Oxygen vacancies in amorphous In–Sn oxide (In:Sn = 5:1), from site to site", "method": "Plane-wave PAW DFT in our DFT code, at the one k-point (¼, ¼, ¼) and at the film's own fixed lattice. r²SCAN found the structures, with the middle of a smooth cutoff at 330 eV in the searches and then at 540 eV. HSE06, DD-PBE0 and HISS are single points at those structures, at 510 eV. DD-PBE0 has 1/ε∞ = 0.242 of exact exchange, by the film's calculated ε∞, and HISS is a double range-separated hybrid. An even number of electrons was relaxed without spin, and then tested for a lower magnetic state in r²SCAN, but in the hybrids only at saddles with a narrow gap. \"HSE06, relaxed\" is no single point, but has each structure converged again in HSE06. At each charge DFT relaxed starting structures about the site, and for a full shell that stayed there a learned potential proposed more. The lowest form at the site was taken, which needn't be the lowest in the cell. Where hops were searched, it then settled, step by step, into any lower minimum that it reaches with its electrons kept, either over less than 0.2 eV or, if that minimum is no hop away, by a way no higher than its lowest hop. Values are for the settled form unless they say otherwise. A vacancy lies at that O site of the perfect film which is left over when all O are matched to those by the least movement, so it can move while trapped electrons stay on some of the same metals. An ionised one often settles at another site, and its main level then includes that move. Annealing, which wasn't done, would let an ionised one find lower sites and the glass close up further about it, and so raise its levels. Where no other start held two electrons, some moved metals or an O by 1 to 3 Å to make room for them, and how fast such a form arises is unknown. A formation energy has the Fermi level at the conduction edge, counts O from ½O₂ and H from ½H₂ at rest, and has Kumagai and Oba's correction for a charge's images. A level (q/q′) is the Fermi level at which those charges tie. Levels are counted from the same method's conduction edge in the perfect cell, with its atoms at rest, so a negative one is in the gap and a positive one in the band. That edge is at Γ, from a 2×2×2 mesh. Electrons that spread over more than a quarter of the atoms are the band's, and give no value. Atoms' shares and charges, lengths and harmonic wavenumbers are r²SCAN's. A free energy adds the ideal gas and three modes for each atom that comes or goes, and no other change in the film's vibrations or edges. To see whether the glass itself had relaxed, each full shell's form was undone, with any missing O put back in the best of up to 25 holes. A form one hop away wasn't, and may include such a gain. It's the end of one of the lowest few hops, and others may end lower. A metal counts as bonded to O and to H within 2.65 and 2.45 Å for In and 2.6 and 2.35 Å for Sn. A bond to O is broken or made if it passes that by 0.15 Å on both sides. Coordinates are in Å from the O, the vacant site, the H or the middle of two H.", "film's_making": "The film is modelled by 6 cubic and periodic cells of 155 atoms, with no surface and no hydrogen of their own. They're fully oxidised (In at +3, Sn at +4), so no cation dopes them, and they have no carriers. A learned potential cooled each from a melt, at 30 K/ps from 1,900 to 700 K, at no pressure. Its cations began mixed at random, and cells so small can't show whether they would separate. 3 more of this film's cells were dropped for beginning to crystallise. r²SCAN relaxed the cells to zero pressure, though a cube keeps a shear stress, mostly of 1 to 2 GPa, and aged them: it put a vacancy (neutral, and +2) or a proton at each O, or a hydride beside each metal atom, relaxed, undid that and relaxed again, and kept forms that were over 0.04 eV lower with no O–O or metal–metal bond. A wider search can still find lower ones. A sputtered or ALD film isn't made so, and its structure may differ.", "known_errors": "A random sample of defects was repeated, across some tens of amorphous oxides of In or Sn with various other cations. At the same structures, 34 r²SCAN levels differed in VASP by 0.03 eV, and 70 formation energies by 0.05 (root mean squares; 2 and 4% of the gap). From each method's conduction edge, 136 levels lay on average 0.53 eV higher in r²SCAN than in the RPA with G₀W₀'s edge, and 0.38 higher in HSE06 (20 and 14% of G₀W₀'s gap). DD-PBE0's and HISS's differed from the RPA's by 2 and 4% of it (root mean squares), though their gaps are 19 and 23% wider. None of those was a one-electron level, or that of a hydroxyl's own search. The following tests are of the same methods in amorphous In–Ga–Zn oxides, and not in this film. At 34 sites r²SCAN's search was repeated with twice the effort and another seed. Of their 60 forms, 49 kept their energy within 0.05 eV. Seven came out lower, by up to 0.4 eV (about 30% of r²SCAN's gap), and four higher, by up to 0.75. Forms in five compositions were relaxed again in cells eight times as large, in r²SCAN at the lower cutoff and with no new search. Some bare vacancies then gave their electrons to the band, and fell by 0.4 to 1.5 eV (30% of r²SCAN's gap or more), so the small cell can hold forms that a film wouldn't. They were all three neutral ones whose filled level lay within 0.3 eV of the conduction edge, three of 13 from there to 0.7, and seven of nine at +1 within 0.6, but none of 13 deeper forms. With electrons kept at the defect, 39 levels moved by 0.05 eV (root mean square; 4% of that gap), and 81 formation energies by 0.06, but 20 others, in which more than five atoms move over 0.5 Å, by 0.18 (15%). Where the ionised vacancy barely stays at its site, how far it settles depends on the search. ", "lab_check": "Nothing that this method gives for defects in this film has been checked against measurements. Against six measured amorphous oxides with Sn or Mg, HSE06's gaps were on average 31% too narrow, and HISS's and DD-PBE0's 12 and 15% off (root mean squares). What follows is of the same method in oxides of In, Ga and Zn alone. We found no measured thermodynamic level or formation energy of this defect in an amorphous film, so those and their trends with composition are unchecked. In crystalline ZnO, each method makes the vacancy deep, with no stable +1 charge, as is observed. Its filled level's depth there was 32% (1.0 eV) less than its absorption peak's energy in HSE06, which misses our bar of 0.8 eV, and 9 to 11% less in DD-PBE0 and HISS. With no bar set, 53 neutral vacancies' filled levels in amorphous InGaZnO₄ were compared with the mean optical depths of states in two sorts of transistor, which were put down to vacancies only by comparison with DFT. On average HSE06's were 17 and 31% too shallow, DD-PBE0's 36 and 13% too deep, and HISS's within 15%. HSE06's gap of amorphous InGaZnO₄ is 21% under measured ones, and DD-PBE0's and HISS's are 8 to 9% over.", "cell": {"atoms": "In50 Sn10 O95", "side_Å": 12.63, "film's_density_g/cm³": 6.92}, "site": "cell 1, site 144 (In3Sn), an O that was chosen at random, apart from its cell's others", "that_O_in_the_perfect_film": {"its_metals_(and_how_many_O_each_has)": "Sn at 2.08 Å (6 O), In at 2.09 Å (6 O), In at 2.12 Å (6 O), In at 2.55 Å (6 O)", "Bader_charge_e": -1.31, "electron's_potential_energy_over_the_mean_at_O_eV": 0.01, "atoms_within_3.5_Å_xyz": "O 0.00 0.00 0.00; Sn -1.79 -0.90 0.57; In 1.16 -1.16 -1.29; In -0.45 2.06 0.21; In 1.67 0.48 1.86; O -2.23 1.15 0.73; O 2.49 -0.97 0.49; O -0.59 -2.61 0.94; O -1.10 -0.70 2.53; O 0.06 1.87 2.37; O 1.85 2.28 0.71; O -2.49 -1.20 -1.32; O 0.31 2.56 -1.78; O 0.17 -0.43 -3.12; O 2.48 0.41 -1.98; O 0.04 -2.91 -1.84"}, "cell's_gap_eV": {"r²SCAN": 0.79, "HSE06": 1.71, "DD-PBE0": 2.32, "HISS": 2.64, "HSE06, relaxed": 1.78}, "calculated_static_permittivity_in_the_correction": 17.0, "charges": [{"charge": "+2", "starting_structures": "26, of which 2 went to another place or bonding", "film's_change": {"furthest_move": "O by 1.62 Å", "move_over_0.5_Å": "20 O, 5 In and 3 Sn", "bonds_broken": "12 In–O and 2 Sn–O", "bonds_made": "12 In–O and 2 Sn–O"}, "atoms_within_3.5_Å_xyz": "O -1.45 0.82 0.80; In 1.00 -1.42 -1.40; O 2.20 -0.81 0.25; O -0.52 -2.25 0.72; Sn -2.23 -1.04 1.01; In 1.85 0.66 1.89; O -0.38 -0.48 -2.75; In -1.58 2.37 -0.52; O 1.99 0.55 -2.34; O 0.24 2.61 -1.78; O -1.34 -0.87 2.87; O 0.41 1.78 2.82; O 2.07 2.49 0.87; O -3.11 -1.11 -0.80", "formation_energy_eV": {"r²SCAN": 1.83, "HSE06": 1.95, "DD-PBE0": 2.5, "HISS": 3.27}, "of_which_the_images'_correction_in_r²SCAN_eV": 0.3, "a_lower_form_one_hop_away": {"hop": "the vacancy moves", "barrier_in_r²SCAN_eV": 1.36, "formation_energy_eV": {"r²SCAN": 1.66, "HSE06": 1.75, "DD-PBE0": 2.3, "HISS": 2.97, "HSE06, relaxed": 1.81}}}, {"charge": "+1", "starting_structures": "6, of which 6 gave electrons to the conduction band", "no_form": "r²SCAN found none here, and the hybrids weren't tried."}, {"charge": "0", "starting_structures": "78, of which 54 gave electrons to the conduction band and 6 went to another place or bonding", "trapped_electrons": {"of_the_highest_filled_level": "In with 5 O has 17% (and gains 0.52 e), Sn with 5 O has 15% (and gains 0.58 e)", "closest_of_those_metals": "In–Sn at 3.02 Å, against 3.49 in the perfect film"}, "film's_change": {"furthest_move": "In by 1.55 Å", "move_over_0.5_Å": "1 In, 1 Sn and 1 O", "bonds_broken": "3 In–O and 1 Sn–O", "bonds_made": "4 In–O and 1 Sn–O"}, "atoms_within_3.5_Å_xyz": "In 0.94 -1.14 -1.22; Sn -1.64 -0.93 0.32; O -2.15 1.14 0.56; O 2.36 -0.80 0.44; O -0.91 -0.65 2.30; In 1.79 0.59 2.02; In -1.52 2.51 -0.84; O -0.75 -2.80 0.99; O 0.22 1.83 2.47; O 0.36 2.52 -1.90; O 2.17 0.60 -2.29; O -2.53 -1.29 -1.57; O 0.25 -0.64 -3.34; O 2.34 2.36 0.92", "trapped_electrons'_Kohn–Sham_level_eV": {"r²SCAN": -0.07, "HSE06": -0.46, "DD-PBE0": -1.04, "HISS": -0.9, "HSE06, relaxed": -0.74}, "formation_energy_eV": {"r²SCAN": 4.02, "HSE06": 3.95, "DD-PBE0": 3.96, "HISS": 4.65, "HSE06, relaxed": 3.9}}], "level_(+2/0)_from_the_conduction_edge_eV": {"r²SCAN": 1.1, "HSE06": 1.0, "DD-PBE0": 0.73, "HISS": 0.69}, "that_level_with_the_lower_forms_one_hop_away_eV": {"r²SCAN": 1.18, "HSE06": 1.1, "DD-PBE0": 0.83, "HISS": 0.84, "HSE06, relaxed": 1.05}, "stable_charge_at_the_conduction_edge,_before_any_hop": {"r²SCAN": "+2", "HSE06": "+2", "DD-PBE0": "+2", "HISS": "+2"}, "those_methods_agree_on_it": true, "notes": ["At charge +2, relaxing in HSE06 led to another structure, with a move of 0.6 Å, so that has no value.", "At charge +2, the film doesn't go back once the defect is undone, but in r²SCAN stays 0.38 eV over where it began.", "At charge 0, in r²SCAN, the highest filled level lies over the conduction edge or within 0.3 eV of it, so in a larger cell the band may take its electrons.", "At charge 0, r²SCAN's search found a way under 0.2 eV high on which it gives electrons to the conduction band.", "At charge 0, the first starts gave no form, so further ones moved metals or an O by 1 to 3 Å, and how fast this one arises is unknown.", "At charge 0, a start in which the vacancy went to another site lay 1.2 eV lower in the search.", "At charge 0, the film doesn't go back once the defect is undone, but in r²SCAN stays 0.12 eV over where it began."], "note_on_the_runs": "A run of rough relaxations has up to four, with the time of all and the steps of the longest.", "run_times": ["rough r²SCAN relaxations of a search, in our DFT code, 51 runs (154 to 155 atoms): 112 to 2,069 s each on 4 vCPUs (AMD EPYC, Intel Xeon).", "relaxations with a learned potential, and not DFT, 2 runs (154 atoms): 7 to 8 s each on one shared H100.", "r²SCAN relaxation and single point, in our DFT code, 5 runs (154 to 155 atoms): 174 to 535 s each on 8 vCPUs (AMD EPYC, Intel Xeon).", "single points in HSE06, DD-PBE0, HISS, with the search for lower states, in our DFT code, 3 runs (154 to 155 atoms): 36 to 49 s each on one H100.", "HSE06 relaxation and single point, in our DFT code, 3 runs (154 to 155 atoms): 20 to 28 s each on one H100.", "the molecule O₂ in each method, in our DFT code (2 atoms): 290 s on 8 vCPUs (AMD EPYC).", "r²SCAN force constants by finite differences, in our DFT code (155 atoms): 352 s on 8 vCPUs (Intel Xeon).", "single points in r²SCAN, HSE06, DD-PBE0, HISS, with the search for lower states, in our DFT code (155 atoms): 1,878 s on 32 vCPUs (AMD EPYC).", "single points in HSE06, with the search for lower states, in our DFT code (155 atoms): 1,528 s on 32 vCPUs (Intel Xeon)."]}